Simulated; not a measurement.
{"formula": "SrMg3SiN4", "space_group": "I4_1/a", "property": "point defect", "of": {"defect": "Sr vacancy"}, "method": {"name": "HSE06 supercell at one k-point, with the atoms held where r²SCAN left them after a search in PBEsol, and corrected for its size", "program": "VASP 6.6.1, with our DFT code for the band gap and the permittivities, and pydefect 0.10.1 for the correction", "known_error": "This sort of defect wasn't checked systematically, but donors' levels deeper than 0.1 eV were 0.3 eV from measured ones on average, and anion vacancies' 0.5 eV; it binds localised holes less deeply than our study in r²SCAN, by up to 2 eV in the widest gaps."}, "notes": ["Charges from +2 to −2 were calculated, in a supercell of 72 atoms whose images lie 10.6 Å apart. There, at one mean-value k-point, away from Γ, VASP relaxed 37 defect structures with PBEsol, and then, with r²SCAN, the best at each charge that the defect held. A relaxation stops, often at its first step in the second functional, once it is predicted to gain under 4 meV more in the first or 8 meV in the second, and that gain is counted. One that runs out of steps may have up to 50 meV left. The size correction (after Kumagai and Oba) uses a static permittivity of 16.7 to 17.1 by axis.", "At a charge of 0 or above, the vacancy's holes can bond the anions around it in many ways. So further starting structures brought those anions together, or moved one towards the empty site. The most promising new structures, if any, were also relaxed in r²SCAN, and count where it finds them clearly lower. A still lower one isn't ruled out.", "The remaining notes are on the crystal's structure and ground state.", "The gap in r²SCAN is typically 20 to 30% too narrow, by our tests."], "caution": "Some of these results are doubtful; see the notes after them.", "structure": {"origin_choice": 2, "cell": {"a": 11.519, "c": 13.543}, "sites": [["Sr", "16f", 0.2393, 0.0113, 0.3248], ["Mg", "16f", 0.0032, 0.3898, 0.8204], ["Mg", "16f", 0.0213, 0.4104, 0.5604], ["Mg", "16f", 0.0264, 0.4044, 0.0621], ["Si", "16f", 0.0358, 0.427, 0.3064], ["N", "16f", 0.0436, 0.096, 0.4171], ["N", "16f", 0.0531, 0.0767, 0.2001], ["N", "16f", 0.0804, 0.0749, 0.6856], ["N", "16f", 0.0934, 0.086, 0.9485]], "relaxed_in": "r²SCAN", "starting_structure": "a measured one from the Crystallography Open Database"}, "values": {"host_band_gap_eV": 3.76, "stable_charges": [0, -1, -2], "further_charges_may_be_stable": true, "transition_levels": [{"charges": "0/-1", "above_valence_band_eV": null, "below_conduction_band_eV": null}, {"charges": "-1/-2", "above_valence_band_eV": 0.64, "below_conduction_band_eV": 3.12}]}, "ground_state": {"method": "r²SCAN", "program": "our DFT code", "energy_above_hull_meV_per_atom": 0, "magnetic_order": "none"}, "notes_on_the_results": {"notes": ["VASP then ran HSE06 on three of the defect's structures and on the perfect cell, with the atoms held. Those are the states that were stable in r²SCAN or might become so, and the hybrid hasn't tested any other charge. The valence-band top is the perfect cell's highest level, moved by r²SCAN's step from its k-point to the true top, and the gap of 3.8 eV is HSE06's by our DFT code.", "As the Fermi level rises through the gap, the defect's charge goes from 0 to −1, then −2. (0/−1) isn't settled: at a charge of 0, a further hole may well be held like the one before it, but this method can't show by how much. (−1/−2) lies 0.64 eV above the valence-band top and 3.12 eV below the conduction-band bottom. It isn't known whether the defect can turn positive.", "Counting from the valence-band top, the study from r²SCAN's energies, in the same gap, has (0/−1) not settled; (−1/−2) at 0.96 eV. That study's energy at a charge of −1 isn't plain r²SCAN's, whose self-interaction tends to spread a carrier. The trapped hole's energy is taken from its orbital, as calculated in the same structure without that carrier.", "At a charge of −2, its 7 nearest N (at first 2.64 to 2.97 Å away) move about 0.1 Å outwards, its nearest Mg (at first 3.17 Å away) moves about 0.1 Å inwards, and its 2 nearest Si (at first 3.21 Å away) move by under 0.05 Å on average. At a charge of −1, with one unpaired electron and 64% of the atoms' spin on two N, its 7 nearest N (at first 2.64 to 2.97 Å away) move about 0.1 Å outwards, its nearest Mg (at first 3.17 Å away) moves about 0.15 Å inwards, and its 2 nearest Si (at first 3.21 Å away) move by under 0.05 Å on average.", "At a charge of +2, HSE06 leaves a force of 1.9 eV/Å, net of any in the perfect cell, on an atom of a localised state that misses being stable by 0.05 eV, so that state might gain up to some tenths of an eV by relaxing. At a charge of −1 a carrier has a wide orbital, which in so small a cell gains up to 0.15 eV too much by exchange with itself, so it may be bound that much less. With self-interaction taken out, the study in r²SCAN traps a hole 0.96 eV from the valence-band top, at a charge of −1. Methods can differ by half an eV or more on such a carrier, even on one structure.", "These further numbers aren't settled. By HSE06's own states, at +2, −1 and −2, (+2/−1) lies 0.02 eV above the valence-band top. The energy of so spread a hole depends on the cell. At its one k-point, the perfect crystal's highest filled level lies 0.12 eV below the valence-band top, and the hole gains up to 0.15 eV by exchange with itself.", "The study in r²SCAN has these doubts, which the hybrid hasn't tested. With the Fermi level at the valence-band top, Mg on Sr's site and a distant vacancy of Mg together cost 1.9 eV less, so there this vacancy may turn into such a pair.", "HSE06 often makes so wide a gap too narrow, by a few tenths of an eV or, in the widest, by over 2 eV, so levels may lie further from one edge or both than is given, and one just inside the true gap may be missed."]}, "run_times": {"this_property": ["Our DFT code, r²SCAN single point (72 atoms, 16 k-points): 28 s on 4 vCPUs (Intel Xeon 6975P-C).", "Our DFT code, HSE06 single point with band energies (72 atoms, 2×2×2 k-mesh, bands at 2 k-points): 3.5 min on 32 vCPUs (AMD EPYC).", "Our DFT code, r²SCAN single point with band energies (72 atoms, 3×3×3 k-mesh, bands at 4 k-points): 13 s on 16 vCPUs (AMD EPYC).", "Our DFT code, r²SCAN DFPT Γ-point phonons, permittivity and Born charges with their ground state (72 atoms, 16 k-points, further k-points of its own for the field's response): 5.7 min on 16 vCPUs (AMD EPYC).", "pydefect, finite-size charge corrections, 33 runs: 2 to 5 s each on 4 vCPUs (AMD EPYC), summing to 86 s.", "Its runs, timed or not, include those on the perfect crystal, and the semilocal search for the defect's structures."]}}